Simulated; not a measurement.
{"material": "amorphous SiO₂/largely crystalline HfO₂ with an oxide layer of 50% Eu and 50% La", "family": "dipole layers between amorphous silica and largely crystalline hafnia", "design": {"dopant": "La", "codopant": "Eu", "share": 50}, "added_cations_1e14_per_cm2": {"Eu": 3.63, "La": 3.63}, "method": "Learned potentials made this structure. NEP89 quenched the two films, and PET-MAD relaxed them, and then, with every mass set to 25 u, melted the middle of the stack at 5000 K, held it at 3200 K for 4.5 ps, cooled it to 1400 K in 9 ps and then to 100 K, and relaxed it. r²SCAN in VASP at 420 eV (PAW, Γ point, dipole correction) then relaxed it for up to 12 steps, towards 0.12 eV/Å. Atoms tagged 0 stayed where the potentials put them, and those tagged 2 moved as one body. A threshold shift is the vacuum step of a blank, which is the same stack with a layer of HfO₂, less this stack's. The learned potential is poor for open 4f shells, so it melted Y in place of Eu, and only the DFT relaxation tells the two apart. There Eu is trivalent, with its 4f electrons held in the core, so their levels are left out of the gap. Our DFT code has no PAW file of Eu, Gd or Yb with 4f in the core, so VASP calculated these cells. The undoped ones are our DFT code's.", "check_against_measurements": "This method missed its check: for six elements, differences between mean shifts were 0.32 V off, where 0.25 was allowed and predicting no change gives 0.44. That supports a large change's direction, and not its size. The other quantities are unchecked. No measured shift was compared for Eu.", "limits": "There is no silicon channel, gate metal or fixed charge, and the layer was put at the interface by hand. The potentials have no explicit long-range electrostatics. PET-MAD's energies favour large dipoles more than r²SCAN's do, so it probably exaggerates differences between layers. The slab's free faces can set its gap. The melt's height is fixed by an assumed volume for each oxide, which the added thickness mostly repeats.", "note": "This is one small glass. Its step scatters from glass to glass by 0.6 to 1.2 V, depending on the layer, so only the mean of many is a prediction. A state's shares are of its weight inside VASP's PAW spheres, and another division would give other shares.", "zero_of_the_shifts": "The blank only adds HfO₂ to HfO₂, which should shift nothing, yet its vacuum step lies 0.26 ± 0.05 V from that of the stack with no layer, for an unknown cause. So the zero of these shifts is unsure by about that much, and those from the blank were mostly more negative than the measured ones.", "threshold_shift_of_all_cells_V": {"mean": -0.536, "standard_error": 0.068, "cells": 127, "mean_from_the_stack_with_no_layer": -0.275}, "r2SCAN": {"vacuum_step_hafnia_less_silica_eV": -0.802, "slab_gap_eV": 4.338, "highest_filled_state_shares": {"O": 0.89, "Si": 0.0, "Hf": 0.05, "Eu": 0.06, "La": 0.0}, "lowest_empty_state_shares": {"O": 0.21, "Si": 0.02, "Hf": 0.44, "Eu": 0.16, "La": 0.18}, "threshold_shift_V": -1.121, "largest_force_left_eV_per_angstrom": 0.264, "dopants": {"Eu": {"effective_coordination_number": 5.41, "oxygen_bond_angstrom": 2.305, "share_of_its_oxygens_on_Si": 0.19, "share_of_its_oxygens_on_Hf": 0.71}, "La": {"effective_coordination_number": 3.98, "oxygen_bond_angstrom": 2.346, "share_of_its_oxygens_on_Si": 0.44, "share_of_its_oxygens_on_Hf": 0.5}}, "Si_O_Si_bridges": 43, "oxygens_on_one_Si": 10, "O_O_bonds": 0}, "structure_from_the_learned_potentials": {"cell_angstrom": [10.5, 10.5, 29.0], "elements": "O O O O O Si O Si O O O O Si O Si O Si O Si O O O O Si O Si Si Si O Si O O O Si O Si Si O Si Si O O Si O O Si O Si O O O O O O O Si Si O O O O Si O O O O O O Si O O Si O O O O Hf O Hf Hf Hf Hf O O O O O O O Hf O O O O O O Hf O Hf Hf O O O O O O Hf O O O O Hf O Hf O O O Hf O Hf O O O O Hf O O O O O Hf Hf Hf O O Hf Hf O O Hf O Hf Hf Hf O Eu O O O Eu Eu O O O La O La La La O O O O Eu", "tags": "11101000101010011001111111101001000111111101001000110011101000000100001011211122222121222121112122121111212211212121222222112212221211111211211211111111111111111111", "positions_angstrom": [[3.981, 2.037, 9.876], [2.386, 7.75, 9.676], [6.088, 5.406, 11.473], [7.817, 4.798, 7.787], [4.084, 3.892, 11.924], [1.522, 1.25, 6.036], [5.402, 3.393, 7.53], [4.64, 0.647, 6.167], [6.445, 10.094, 12.775], [2.52, 8.545, 5.216], [4.296, 4.781, 9.534], [1.077, 5.396, 6.516], [4.336, 0.575, 9.221], [9.558, 6.74, 7.748], [8.636, 4.002, 6.63], [9.348, 1.18, 9.148], [2.142, 6.792, 10.955], [3.071, 0.876, 5.922], [10.462, 2.067, 8.389], [1.241, 7.406, 12.109], [1.555, 5.354, 10.438], [7.685, 6.618, 9.757], [3.912, 9.581, 12.743], [0.369, 4.267, 10.385], [8.313, 10.016, 10.853], [7.764, 9.309, 12.199], [5.051, 10.431, 12.002], [1.106, 8.886, 5.933], [8.448, 5.618, 12.32], [4.436, 5.568, 5.535], [0.708, 10.421, 5.473], [0.751, 2.979, 9.494], [4.964, 9.688, 5.533], [10.241, 6.297, 6.328], [1.336, 2.779, 5.43], [5.7, 3.419, 17.22], [4.526, 5.191, 11.064], [0.619, 1.657, 13.872], [3.756, 2.379, 11.463], [9.003, 0.986, 10.739], [3.664, 6.464, 11.499], [9.57, 4.957, 9.739], [2.011, 4.146, 6.063], [8.109, 2.121, 11.442], [1.316, 8.785, 7.56], [4.153, 4.334, 8.014], [2.286, 1.952, 11.901], [5.995, 3.208, 6.005], [0.04, 7.7, 5.55], [4.352, 5.691, 7.155], [0.208, 3.632, 11.915], [8.664, 3.185, 19.621], [7.597, 3.036, 5.9], [9.241, 5.176, 5.661], [2.964, 10.232, 9.086], [0.728, 2.108, 12.354], [7.424, 6.386, 11.352], [9.753, 3.099, 7.371], [7.103, 7.853, 11.919], [5.626, 4.54, 5.14], [3.855, 8.33, 7.455], [4.02, 8.399, 5.825], [4.667, 7.1, 5.089], [5.421, 1.825, 5.401], [1.115, 1.322, 7.581], [5.206, 10.296, 10.373], [2.792, 3.655, 7.416], [5.012, 0.698, 7.751], [2.661, 8.774, 8.477], [3.067, 4.83, 5.021], [4.87, 1.537, 12.283], [8.626, 5.834, 8.716], [2.731, 8.477, 19.45], [8.85, 3.864, 14.463], [2.235, 2.027, 23.978], [3.854, 5.584, 18.378], [5.452, 6.782, 18.257], [8.906, 6.642, 15.816], [7.484, 8.424, 23.551], [2.233, 5.838, 22.456], [0.484, 8.425, 23.554], [0.484, 3.174, 23.553], [7.485, 6.951, 22.163], [8.894, 0.524, 20.362], [0.484, 9.676, 21.969], [4.327, 2.968, 18.078], [0.485, 1.703, 22.163], [5.735, 7.279, 23.977], [0.485, 4.426, 21.971], [7.457, 4.826, 19.804], [9.232, 9.718, 23.924], [6.404, 4.757, 17.919], [5.519, 8.368, 19.457], [1.079, 4.716, 15.018], [9.233, 2.027, 23.977], [9.339, 5.581, 20.336], [3.985, 8.424, 23.554], [7.483, 1.702, 22.163], [2.384, 1.616, 18.302], [5.733, 5.838, 22.455], [6.011, 3.224, 20.073], [2.54, 0.641, 20.231], [1.136, 7.316, 17.861], [2.706, 9.152, 15.275], [2.234, 7.278, 23.979], [9.798, 8.28, 19.618], [5.733, 0.589, 22.453], [9.234, 7.277, 23.979], [5.803, 0.459, 20.375], [5.649, 5.761, 20.317], [3.982, 4.424, 21.972], [8.972, 8.716, 15.305], [7.484, 9.675, 21.967], [9.509, 6.777, 17.716], [3.982, 9.674, 21.97], [7.537, 10.422, 18.379], [2.232, 9.719, 23.927], [2.233, 0.589, 22.454], [0.484, 6.952, 22.164], [9.234, 0.589, 22.452], [5.734, 2.028, 23.978], [5.733, 4.47, 23.929], [2.264, 3.325, 19.59], [4.435, 7.775, 16.82], [7.484, 3.174, 23.554], [3.984, 1.702, 22.164], [2.093, 2.636, 16.58], [3.984, 6.95, 22.167], [7.482, 4.425, 21.97], [2.231, 4.469, 23.93], [7.285, 1.659, 19.626], [9.234, 5.838, 22.454], [7.039, 0.381, 16.452], [0.301, 2.077, 18.558], [1.979, 5.767, 20.376], [2.554, 8.83, 17.23], [4.118, 9.893, 19.842], [9.233, 4.467, 23.927], [7.62, 6.8, 18.645], [0.212, 3.894, 19.647], [5.734, 9.72, 23.926], [4.106, 4.198, 19.812], [1.136, 7.484, 19.912], [3.984, 3.173, 23.555], [8.911, 0.469, 15.825], [4.882, 9.185, 14.839], [0.225, 7.964, 14.577], [3.825, 10.451, 17.942], [9.5, 8.749, 17.188], [9.95, 10.448, 18.491], [7.626, 8.796, 19.958], [10.385, 4.884, 17.97], [5.451, 0.607, 15.366], [5.214, 3.85, 15.755], [10.38, 2.73, 15.849], [6.81, 2.225, 17.506], [7.313, 3.474, 13.068], [1.366, 9.42, 13.353], [2.955, 4.638, 16.26], [1.361, 10.415, 17.529], [6.976, 8.941, 15.697], [8.906, 9.288, 13.299], [10.472, 0.928, 11.492], [10.109, 5.835, 13.998]]}, "structure_after_r2SCAN": {"cell_angstrom": [10.5, 10.5, 29.0], "elements": "O O O O O Si O Si O O O O Si O Si O Si O Si O O O O Si O Si Si Si O Si O O O Si O Si Si O Si Si O O Si O O Si O Si O O O O O O O Si Si O O O O Si O O O O O O Si O O Si O O O O Hf O Hf Hf Hf Hf O O O O O O O Hf O O O O O O Hf O Hf Hf O O O O O O Hf O O O O Hf O Hf O O O Hf O Hf O O O O Hf O O O O O Hf Hf Hf O O Hf Hf O O Hf O Hf Hf Hf O Eu O O O Eu Eu O O O La O La La La O O O O Eu", "tags": "11101000101010011001111111101001000111111101001000110011101000000100001011211122222121222121112122121111212211212121222222112212221211111211211211111111111111111111", "positions_angstrom": [[3.979, 2.055, 9.852], [2.391, 7.754, 9.679], [6.054, 5.425, 11.454], [7.817, 4.798, 7.787], [4.065, 3.886, 11.906], [1.522, 1.25, 6.036], [5.402, 3.393, 7.53], [4.64, 0.647, 6.167], [6.437, 10.089, 12.723], [2.52, 8.545, 5.216], [4.285, 4.798, 9.526], [1.077, 5.396, 6.516], [4.333, 0.59, 9.209], [9.558, 6.74, 7.748], [8.636, 4.002, 6.63], [9.318, 1.216, 9.136], [2.122, 6.773, 10.934], [3.071, 0.876, 5.922], [10.462, 2.067, 8.389], [1.18, 7.336, 12.08], [1.577, 5.34, 10.373], [7.662, 6.621, 9.727], [3.895, 9.554, 12.609], [0.376, 4.27, 10.363], [8.292, 10.025, 10.8], [7.754, 9.306, 12.142], [5.052, 10.434, 11.941], [1.106, 8.886, 5.933], [8.424, 5.616, 12.266], [4.436, 5.568, 5.535], [0.708, 10.421, 5.473], [0.754, 2.977, 9.484], [4.964, 9.688, 5.533], [10.241, 6.297, 6.328], [1.336, 2.779, 5.43], [5.842, 3.336, 17.015], [4.502, 5.193, 11.059], [0.652, 1.622, 13.834], [3.738, 2.375, 11.443], [8.948, 1.017, 10.722], [3.631, 6.452, 11.519], [9.574, 4.962, 9.732], [2.011, 4.146, 6.063], [8.044, 2.125, 11.445], [1.316, 8.785, 7.56], [4.153, 4.334, 8.014], [2.26, 1.958, 11.845], [5.995, 3.208, 6.005], [0.04, 7.7, 5.55], [4.352, 5.691, 7.155], [0.23, 3.667, 11.905], [8.761, 3.112, 19.427], [7.597, 3.036, 5.9], [9.241, 5.176, 5.661], [2.964, 10.233, 9.085], [0.711, 2.121, 12.33], [7.395, 6.386, 11.321], [9.753, 3.099, 7.371], [7.067, 7.856, 11.876], [5.626, 4.54, 5.14], [3.855, 8.33, 7.455], [4.02, 8.399, 5.825], [4.667, 7.1, 5.089], [5.421, 1.825, 5.401], [1.115, 1.322, 7.581], [5.243, 10.319, 10.321], [2.792, 3.655, 7.416], [5.012, 0.698, 7.751], [2.661, 8.774, 8.477], [3.067, 4.83, 5.021], [4.84, 1.525, 12.265], [8.626, 5.834, 8.716], [2.786, 8.427, 19.3], [8.934, 3.828, 14.372], [2.318, 1.953, 23.777], [3.958, 5.49, 18.187], [5.541, 6.683, 18.072], [9.001, 6.588, 15.661], [7.568, 8.35, 23.35], [2.316, 5.764, 22.254], [0.567, 8.351, 23.352], [0.568, 3.1, 23.352], [7.568, 6.877, 21.962], [8.978, 0.468, 20.198], [0.567, 9.602, 21.768], [4.448, 2.911, 17.843], [0.568, 1.629, 21.962], [5.818, 7.205, 23.776], [0.568, 4.352, 21.769], [7.554, 4.742, 19.615], [9.315, 9.644, 23.723], [6.494, 4.684, 17.729], [5.552, 8.276, 19.241], [1.202, 4.701, 14.898], [9.316, 1.953, 23.776], [9.424, 5.495, 20.15], [4.068, 8.35, 23.353], [7.566, 1.628, 21.962], [2.513, 1.545, 18.107], [5.817, 5.764, 22.254], [6.102, 3.149, 19.874], [2.632, 0.577, 20.032], [1.225, 7.263, 17.677], [2.764, 9.096, 15.146], [2.317, 7.204, 23.778], [9.904, 8.14, 19.459], [5.816, 0.515, 22.251], [9.317, 7.203, 23.777], [5.879, 0.386, 20.188], [5.743, 5.679, 20.12], [4.065, 4.35, 21.771], [9.03, 8.653, 15.209], [7.567, 9.601, 21.766], [9.599, 6.697, 17.56], [4.065, 9.6, 21.769], [7.597, 10.379, 18.23], [2.315, 9.645, 23.726], [2.316, 0.515, 22.252], [0.568, 6.878, 21.963], [9.317, 0.515, 22.251], [5.817, 1.954, 23.777], [5.816, 4.396, 23.728], [2.39, 3.248, 19.396], [4.474, 7.65, 16.646], [7.567, 3.1, 23.352], [4.067, 1.628, 21.963], [2.21, 2.561, 16.402], [4.067, 6.877, 21.966], [7.565, 4.351, 21.769], [2.314, 4.395, 23.729], [7.378, 1.593, 19.469], [9.318, 5.764, 22.253], [7.113, 0.311, 16.327], [0.434, 2.053, 18.368], [2.056, 5.668, 20.178], [2.64, 8.751, 17.084], [4.206, 9.815, 19.664], [9.317, 4.393, 23.725], [7.702, 6.685, 18.458], [0.338, 3.834, 19.481], [5.818, 9.646, 23.725], [4.214, 4.111, 19.616], [1.227, 7.386, 19.721], [4.067, 3.1, 23.353], [9.003, 0.39, 15.752], [4.962, 9.079, 14.7], [0.305, 8.012, 14.508], [3.932, 10.368, 17.774], [9.541, 8.648, 17.081], [10.06, 10.4, 18.321], [7.703, 8.693, 19.765], [10.5, 4.818, 17.806], [5.518, 0.546, 15.262], [5.462, 3.73, 15.498], [10.453, 2.741, 15.796], [6.954, 2.165, 17.334], [7.26, 3.495, 13.136], [1.419, 9.465, 13.288], [3.123, 4.529, 16.036], [1.491, 10.365, 17.327], [7.048, 8.87, 15.64], [8.908, 9.256, 13.225], [10.423, 0.974, 11.462], [10.25, 5.838, 13.79]]}, "run_times": ["melt and quench of 2 cells with the learned potential PET-MAD, 64 runs (164 atoms): 2,066 to 4,894 s each on 4 vCPUs (AMD EPYC, Intel Xeon).", "r²SCAN relaxation in VASP, 127 runs (164 atoms): 2,316 to 6,812 s each on 16 vCPUs (AMD EPYC, Intel Xeon).", "HSE06 single point in VASP, 4 runs (164 atoms): 1,960 to 2,099 s each on 16 vCPUs (AMD EPYC)."]}